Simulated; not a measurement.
{"formula": "Ca8PtZn2", "space_group": "C2/m", "property": "electric field gradients and quadrupole couplings", "method": {"name": "r²SCAN", "program": "dft", "known_error": "These runs use's own PAW data, which differ from the ground state's."}, "notes": ["The gradients are for atoms at rest. Vzz is the tensor's principal value of largest size. A coupling is the size of eQVzz/h, for the isotope's tabulated quadrupole moment Q (Stone, IAEA, INDC(NDS)-0833, 2021). A site's number counts its element's sites in the structure's order.", "Spin–orbit coupling is left out, which can move the gradients at and beside Pt. In our tests it moved some heavy elements' by next to nothing, and Bi's in Bi₂Se₃ by over half.", "We haven't compared a gradient at Pt with measurement, so the known error doesn't cover it."], "caution": "Some of these results are doubtful; see the notes after them.", "structure": {"cell": {"a": 18.74, "b": 5.299, "c": 7.088, "beta": 106.62}, "sites": [["Ca", "4i", 0.0904, 0, 0.4205], ["Ca", "4i", 0.1563, 0, 0.9643], ["Ca", "4i", 0.2891, 0, 0.687], ["Ca", "4i", 0.4692, 0, 0.1988], ["Pt", "2a", 0, 0, 0], ["Zn", "4i", 0.3132, 0, 0.2752]], "relaxed_in": "r²SCAN", "starting_structure": "a calculated one from the Alexandria database"}, "values": {"sites": {"Ca1": {"Vzz_1e21_V_per_m2": -2.28, "asymmetry": 0.2, "isotope": "43Ca", "quadrupole_coupling_size_MHz": 2.25, "highest_NQR_line_MHz": 0.48}, "Ca2": {"Vzz_1e21_V_per_m2": -1.52, "asymmetry": 0.13, "isotope": "43Ca", "quadrupole_coupling_size_MHz": 1.5, "highest_NQR_line_MHz": 0.32}, "Ca3": {"Vzz_1e21_V_per_m2": 0.59, "asymmetry": 0.2, "isotope": "43Ca", "quadrupole_coupling_size_MHz": 0.584, "highest_NQR_line_MHz": 0.125}, "Ca4": {"Vzz_1e21_V_per_m2": 1.35, "asymmetry": 0.49, "isotope": "43Ca", "quadrupole_coupling_size_MHz": 1.33, "highest_NQR_line_MHz": 0.277}, "Pt": {"Vzz_1e21_V_per_m2": -2.9, "asymmetry": 0.91, "Vzz_axis": "along b"}, "Zn": {"Vzz_1e21_V_per_m2": -2.39, "asymmetry": 0.81, "isotope": "67Zn", "quadrupole_coupling_size_MHz": 7.05, "highest_NQR_line_MHz": 1.92}}}, "ground_state": {"method": "r²SCAN", "program": "dft", "energy_above_hull_meV_per_atom": 55, "magnetic_order": "none"}, "notes_on_the_results": {"notes": ["At Pt, a coarser mesh of k-points changes the gradient by 5%.", "By Löwdin's projections in the DFT code, Pt's d orbitals hold 9.19 electrons, and dxy + dx²−y² − (dxz + dyz)/2 − dz² is −0.01, with z along the axis of Vzz. These counts move charge from anions to cations, so they compare only between sites with like neighbours, and to about 0.03 electron. A positive imbalance makes Vzz more positive, but uneven p orbitals, which aren't counted, often outweigh it.", "The gradient at Pt is what is left of large parts that cancel.", "At Ca1, Ca2, Ca3, Ca4 and Zn, a coarser mesh of k-points may change the gradient by up to a quarter, or by 0.04 × 10²¹ V/m² where it is small.", "Where the asymmetry is near 1, Vzz's sign and axis say little."]}, "run_times": {"this_property": ["r²SCAN single point with electric field gradients (11 atoms, 576 k-points): 3.8 min on 4 vCPUs (Intel Xeon).", "r²SCAN single point with electric field gradients on a coarser k-mesh as a check (11 atoms, 288 k-points): 85 s on 4 vCPUs (Intel Xeon).", "r²SCAN single point (11 atoms, 288 k-points): 20 s on 16 vCPUs (AMD EPYC).", "Together these used 26 vCPU-minutes."]}}